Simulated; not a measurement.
{"formula": "Ta3Fe2Ru", "space_group": "P4/mmm", "property": "magnetic moments under pressure", "method": {"name": "r²SCAN, from cells of slightly less and more volume with the shape and atoms relaxed, at 0 K", "program": "dft", "known_error": "In our tests of r²SCAN on three strongly magnetic metals, the net moment's fall with pressure was within 12% of the measured one in two of them, but three times too small in YFe₂, and in 29 crystals whose d ln m/d ln V was 1 or more, another meta-GGA found no magnetic order in half, and typically differed by a factor of two in the rest."}, "notes": ["The values leave out spin–orbit coupling.", "The remaining notes are on the crystal's structure and ground state.", "r²SCAN puts the magnetic metals Cr, Fe and Co too low in energy beside many of their compounds, so one that has been made can seem unstable, most of all where that element is among its competing phases.", "r²SCAN can give a metal moments that are too large, or that the real one lacks, and can choose the wrong order."], "structure": {"cell": {"a": 3.087, "c": 9.356}, "sites": [["Ta", "1a", 0, 0, 0], ["Ta", "2g", 0, 0, 0.324], ["Fe", "2h", 0.5, 0.5, 0.1679], ["Ru", "1d", 0.5, 0.5, 0.5]], "relaxed_in": "r²SCAN", "starting_structure": "a calculated one from the Alexandria database"}, "values": {"log_moment_slope_with_log_volume": 2.13, "hydrostatic_bulk_modulus_GPa": 232}, "ground_state": {"method": "r²SCAN", "program": "dft", "energy_above_hull_meV_per_atom": 26, "magnetic_order": "ferromagnetic"}, "notes_on_the_results": {"notes": ["With 2% less and more volume (steps of 0.02 in ln V), and the shape and atoms relaxed, in the same magnetic order, the pressure changes by +4.85 and −4.44 GPa, which is a bulk modulus of 232 GPa. Each 1% of volume changes a by 0.33% and c by 0.33%.", "The integral of the spin density's size, which is 0.78 μB per atom, changes by −4.16% when squeezed and by +4.35% when stretched, so d ln m/d ln V is 2.13. The net moment changes by −0.021 and +0.019 μB per formula unit."]}, "run_times": {"this_property": ["r²SCAN relaxation in a fixed cell, 5 runs (6 atoms, 968 k-points, spin-polarised): from 9 s (1 step) to 24 s (3 steps) on 16 vCPUs, summing to 78 s."]}}